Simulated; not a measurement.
{"formula": "Y12MgCo6", "space_group": "Im-3", "property": "plasma frequency and Fermi velocity", "method": {"name": "r²SCAN", "program": "The DFT code and BoltzTraP2 26.3.1", "known_error": "In our tests on 28 metals, its plasma frequencies missed the measured ones by 13% in the median and were mostly too high, most of all in the magnets Fe and FeSn, at 1.7 and 2.6 times the measured."}, "notes": ["BoltzTraP2 interpolated the bands from 213 irreducible k-points. The sums over the Fermi surface are at 300 K, without spin–orbit coupling. The plasma frequency is Drude's, unscreened. All electrons are taken to have one mean free path λ, which isn't calculated. Correlations that make electrons heavier are left out.", "These are the figures of the magnetic order that is given, and can change much with that order.", "The remaining notes are on the crystal's structure and ground state.", "r²SCAN puts the magnetic metals Cr, Fe and Co too low in energy beside many of their compounds, so one that has been made can seem unstable, most of all where that element is among its competing phases.", "r²SCAN can give a metal moments that are too large, or that the real one lacks, and can choose the wrong order."], "values": {"plasma_frequency_eV": 1.59, "rms_fermi_velocity_1e5_m_per_s": 1.5, "resistivity_times_mean_free_path_1e-16_ohm_m2": 32.4, "spin_polarisation_of_current_percent": 17}, "structure": {"cell": {"a": 9.804}, "sites": [["Y", "24g", 0, 0.1916, 0.3053], ["Mg", "2a", 0, 0, 0], ["Co", "12e", 0.1108, 0, 0.5]], "relaxed_in": "r²SCAN", "starting_structure": "a calculated one from the Alexandria database"}, "ground_state": {"method": "r²SCAN", "program": "dft", "energy_above_hull_meV_per_atom": 26, "magnetic_order": "ferrimagnetic"}, "notes_on_the_results": {"notes": ["The mean plasma frequency is 1.21 eV for the spin of the positive moments and 1.02 eV for the spin of the negative moments, which add in squares. In these sums the two spins have 0.48 and 0.59 states per eV and atom, with root-mean-square velocities of 1.71 and 1.30 × 10⁵ m/s. With one relaxation time, the current's spin polarisation is 17%, in favour of the spin of the positive moments."]}, "run_times": {"this_property": ["r²SCAN single point with band energies, 7 runs (19 atoms, 6×6×6 k-mesh, spin-polarised): from 21 s (bands at 35 k-points) to 2.5 min (bands at 320 k-points) on 16 vCPUs (AMD EPYC), summing to 8.5 min.", "BoltzTraP2, band interpolation and Boltzmann transport, 4 runs (19 atoms): from 4 s (24 bands, 35 irreducible k-points) to 7 s (23 bands, 18 irreducible k-points) on 4 vCPUs (Intel Xeon), summing to 23 s.", "Together these used 2.3 vCPU-hours."]}}